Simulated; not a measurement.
{"formula": "Ga4AlSb5", "space_group": "R3m", "property": "point defect", "of": {"defect": "Ga on Al's site"}, "method": {"name": "DD-RSH-CAM supercell at one k-point, with the atoms held where r²SCAN+rVV10 left them after a search in PBEsol, and corrected for its size", "program": "VASP 6.6.1, with our DFT code for the band gap and the permittivities, and pydefect 0.10.1 for the correction", "known_error": "This sort of defect wasn't checked systematically, but donors' levels deeper than 0.1 eV were 0.4 eV from measured ones on average, and anion vacancies' 0.2 eV."}, "notes": ["Charges from +2 to −2 were calculated, in a supercell of 70 atoms whose images lie 11.4 Å apart. There, at one mean-value k-point, away from Γ, VASP relaxed 15 defect structures with PBEsol, and then, with r²SCAN+rVV10, the best at each charge that the defect held. A relaxation stops, often at its first step in the second functional, once it is predicted to gain under 4 meV more in the first or 8 meV in the second, and that gain is counted. One that runs out of steps may have up to 50 meV left. The size correction (after Kumagai and Oba) uses a static permittivity of 15.0 to 15.2 by axis.", "An electron that might trap itself beside it wasn't sought. Only the nearest neighbours are listed, so longer bonds may be left out.", "The remaining notes are on the crystal's structure and ground state.", "Without spin–orbit coupling, a narrow gap in r²SCAN+rVV10 of a compound of Sb, Te, Hg or Tl can be too wide as well as too narrow.", "With spin–orbit coupling a gap in r²SCAN+rVV10 is usually too narrow, so it needn't be nearer the real one than the gap without."], "structure": {"cell": {"a": 4.325, "c": 52.961}, "sites": [["Ga", "3a", 0, 0, 0], ["Ga", "3a", 0, 0, 0.2004], ["Ga", "3a", 0, 0, 0.3998], ["Ga", "3a", 0, 0, 0.6002], ["Al", "3a", 0, 0, 0.8], ["Sb", "3a", 0, 0, 0.0499], ["Sb", "3a", 0, 0, 0.2503], ["Sb", "3a", 0, 0, 0.4498], ["Sb", "3a", 0, 0, 0.6501], ["Sb", "3a", 0, 0, 0.8504]], "relaxed_in": "r²SCAN+rVV10", "starting_structure": "a guess, made by putting other elements into another crystal's structure, and relaxing or resizing it with learned potentials"}, "values": {"host_band_gap_eV": 1.07, "stable_charges": [0], "transition_levels": []}, "ground_state": {"method": "r²SCAN+rVV10", "program": "our DFT code", "energy_above_hull_meV_per_atom": 1, "magnetic_order": "none"}, "notes_on_the_results": {"notes": ["VASP then ran DD-RSH-CAM on one of the defect's structures and on the perfect cell, with the atoms held. Those are the states that were stable in r²SCAN or might become so, and the hybrid hasn't tested any other charge. The valence-band top is the perfect cell's highest level, moved by r²SCAN's step from its k-point to the true top, and the gap of 1.1 eV is DD-RSH-CAM's by our DFT code. These values leave out spin–orbit coupling, which narrows the ground state's gap by 0.21 eV. DD-RSH-CAM's share of exact exchange falls from 100% at short range to 7% at long range, which is the inverse of the crystal's electronic permittivity, and is half way between at 0.4 Å.", "The defect is neutral at every Fermi level, with no level found in the gap. No positive state was found to be stable in the gap. No negative state was found to be stable in the gap.", "Counting from the valence-band top, the study from r²SCAN+rVV10's energies, in HSE06's gap of 1.0 eV, has no level in the gap.", "At a charge of 0, it has 4 Sb at 2.64 Å, where Al had 4 Sb at 2.66 Å."]}, "run_times": {"this_property": ["Our DFT code, r²SCAN DFPT permittivity and Born charges with their ground state (10 atoms, 169 k-points, further k-points of its own for the field's response): 2.5 min on 16 vCPUs (AMD EPYC).", "Our DFT code, RPA@r²SCAN dielectric matrix at one q-point with its ground state (10 atoms, 4 k-points, 1,193 empty bands, 150 eV screening cutoff): 26 s on 16 vCPUs (AMD EPYC).", "Our DFT code, DD-RSH-CAM single point (10 atoms, 64 k-points): 78 s on 16 vCPUs (AMD EPYC).", "Our DFT code, DD-RSH-CAM's screened stand-in single point with band energies (10 atoms, 64 k-points, bands at 2 k-points): 2.0 min on 16 vCPUs (AMD EPYC).", "Our DFT code, r²SCAN single point, 2 runs (10 atoms): 9 s (49 k-points) and 15 s (169 k-points) on 4 vCPUs (AMD EPYC).", "Our DFT code, r²SCAN single point with band energies, 3 runs (10 atoms, 100 k-points): from 14 s (bands at 7 k-points) to 27 s (bands at 55 k-points) on 4 vCPUs (AMD EPYC), summing to 57 s.", "Our DFT code, HSE06 single point with band energies (10 atoms, 64 k-points, bands at 2 k-points): 2.0 min on 16 vCPUs (AMD EPYC).", "Our DFT code, r²SCAN DFPT Γ-point phonons, permittivity and Born charges with their ground state (10 atoms, 169 k-points, further k-points of its own for the field's response): 4.4 min on 16 vCPUs (AMD EPYC).", "pydefect, finite-size charge corrections, 12 runs: 2 to 3 s each on 4 vCPUs (AMD EPYC), summing to 31 s.", "Its runs, timed or not, include those on the perfect crystal, and the semilocal search for the defect's structures."]}}